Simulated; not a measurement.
{"subject": "GaN with F on 1.39% of the N sites (6.1×10²⁰ cm⁻³)", "series": ["Dopants on 1.39% of the N sites of GaN (6.1×10²⁰ cm⁻³)", "F on N in GaN"], "host": {"name": "GaN", "space_group": "P6_3mc", "conventional_vectors_ang": {"a": [1.592, 2.757, 0.0], "b": [1.592, -2.757, 0.0], "c": [0.0, 0.0, -5.184]}, "about": "Its lattice was relaxed beforehand in our DFT code, with r²SCAN.", "conduction_edge_at": "Γ", "valence_edge_at": "Γ"}, "cell": {"about": "One neutral dopant in a periodic cell with the undoped lattice, so the dopants form an ordered array, all of them substitutional, with no pairs, clusters or compensating defects. It doesn't show whether so much can be dissolved, or how much of it would be active in a real sample. In particular, one neutral dopant can't form a negative DX centre by taking another's electron.", "formula": "Ga72N71F", "nearest_dopants_apart_ang": 11.0, "vectors_ang": [[0.0, 11.029, 0.0], [-9.552, 5.515, 0.0], [0.0, 0.0, 15.553]]}, "structure": {"method": "r²SCAN in VASP 6.6.1 (our patched build), on a k-mesh of 3×3×3, through Γ, with our own optimiser. PBEsol first relaxed 6 starts with no symmetry in a cell of 72 atoms: the dopant on its site, with its neighbours moved out or in, with a bond broken in either of two ways, and shaken. r²SCAN then relaxed the lowest few there, each with the symmetry that it nearly had, and the best once more with no symmetry and a bond stretched. That search was repeated in a cell of 32 atoms, where free electrons cost more, and its best form, if new, was tried too. The lowest, and up to five others that might be lower at this concentration, were then relaxed in this cell. A form with less symmetry is taken only if it's lower by about 0.03 eV. In r²SCAN, a dopant whose valence differs from the replaced atom's began with a moment, and unless one is given lost it, or was lower without it. A hybrid's own relaxation, which wasn't run, might trap a carrier that this leaves free.", "known_error": "The search can miss a lower form for a dopant with two or more spare electrons. ", "site": "N site, beside 4 Ga", "point_group": "m", "keeps_the_site's_symmetry": false, "dopant's_move_ang": 0.85, "bonds_ang": ["Ga 1.911", "Ga 1.911", "Ga 2.488", "Ga 2.488"], "the_replaced_atom's_bonds_ang": ["Ga 1.946", "Ga 1.946", "Ga 1.946", "Ga 1.954"], "atoms_near_the_dopant_ang": ["F 0.000 0.000 0.000", "Ga 0.531 0.306 -1.810", "Ga -1.266 -0.731 1.231", "Ga 0.788 2.014 1.230", "Ga 2.138 -0.324 1.230", "N -1.091 -0.630 -2.202", "N -1.045 -2.475 0.511", "N -2.666 0.333 0.511", "Ga -1.029 -2.431 -1.452", "Ga -2.620 0.324 -1.452", "N 0.589 2.181 -2.106", "N 2.183 -0.580 -2.106", "N 2.149 -2.278 0.555", "N -0.898 3.000 0.555", "N -1.003 -0.579 3.116", "Ga -0.991 3.069 -1.395", "Ga 2.162 -2.393 -1.395", "Ga 0.599 -3.300 1.164", "Ga -2.559 2.169 1.164", "Ga 0.609 0.352 3.764", "N 3.847 0.359 0.515", "N 2.234 3.152 0.515", "N 0.600 2.202 3.192", "N 2.207 -0.582 3.192", "N 0.581 -3.330 -2.066", "N -2.593 2.168 -2.066", "Ga 3.772 0.343 -1.423", "Ga 2.182 3.095 -1.423"], "other_forms": [{"energy_over_it_eV": 0.01, "site": "N site, beside 4 Ga", "point_group": "m", "keeps_the_site's_symmetry": false, "dopant's_move_ang": 1.01, "bonds_ang": ["Ga 1.890", "Ga 1.890", "Ga 2.567", "Ga 2.601"]}, {"energy_over_it_eV": 0.01, "site": "N site, beside 4 Ga", "point_group": "m", "keeps_the_site's_symmetry": false, "dopant's_move_ang": 1.09, "bonds_ang": ["Ga 1.917", "Ga 2.084", "Ga 2.084", "Ga 2.867"]}, {"energy_over_it_eV": 0.4, "site": "N site, beside 4 Ga", "point_group": "3m", "keeps_the_site's_symmetry": true, "dopant's_move_ang": 0.7, "bonds_ang": ["Ga 1.837", "Ga 2.270", "Ga 2.270", "Ga 2.270"]}], "notes": ["Another site or form lies close, and the other methods might prefer it."]}, "lattice_strain": {"method": "r²SCAN in VASP 6.6.1 (our patched build): the doped cell's stress, less the undoped cell's and corrected for the plane waves' cutoff and the forces left on its atoms, over the host's stiffness. This is the strain that would free the cell, to first order, averaged over the dopant's orientations. It includes the free carriers' own effect. The bands below are at the undoped lattice, and the gap's further change is the undoped host's under this strain, in r²SCAN.", "known_error": "Against measured lattices, for 17 dopants in Si, Ge, diamond, GaAs, GaSb and two oxides, the median error in the strain over the dopants' density was 0.25 Å³, or 9%, with every sign right, which passed our check. In those oxides, Nb's in SrTiO₃ was 1% too large, and Sn's in In₂O₃ 37% too small. It has no layered host.", "mean_linear_strain_percent": 0.121, "by_axis_percent": {"across c": 0.046, "along c": 0.271}, "linear_strain_over_the_dopants'_density_ang3": 1.98, "gap's_further_change_eV": -0.033}, "bands": {"method": "Each method is a self-consistent run in VASP 6.6.1 (our patched build) on the structure above, with a Gaussian smearing of 0.08 eV and no spin–orbit coupling. Our own script unfolds its orbitals by projecting them on the host's Bloch states. A doped cell's band edge is where most of the weight of the host's edge state has gone, so the dopant's own states may lie in the gap beyond it. Where the dopant splits degenerate states, an edge or valley is the mean of those that fold onto one k-point of the cell. Changes are from the same cell with no dopant, and an edge's own shift is against the mean potential at the cores of the host's atoms beyond the dopant's neighbours. A share on an atom is that of the weight within all the atoms' spheres. Carriers count as free where over half of their orbital (or 35%, if that gives a whole number of them) lies on the host's few states nearest the edge, or nearly all on its nearest dozen, and the edge itself holds some. Two filled orbitals that share one such state evenly count as one. The plane waves reach 430 eV, with the PAW files F, Ga_d_GW and N_GW. The array folds host states near the conduction edge onto each other, and the dopant's self-consistent potential mixes them. The scattering potential is the root-mean-square matrix element between those that first become nearly level, about 0.65 eV from the edge and 0.40 Å⁻¹ apart, times the cell's volume. Where a second band is nearly level at the same wavevector, the mean includes the element with it too, which may be zero by symmetry. In the Born approximation the rate of scattering between them goes as its square. It isn't a mobility, and says nothing of scattering between other states. It's left out where the dopant mixes them strongly with further levels. Levels are from the doped cell's valence edge, and their ranges are over the k-points that were run. The dopant's own are the states with over a quarter of their weight on it, within the energies that were looked at. For these levels, an edge that isn't well defined is taken as the undoped cell's, aligned by the potential at the cores, or, in a cell with no free carriers or partly filled band, as its lowest empty level, if that is higher.", "known_error": "Which of a dopant's carriers are bound, and its own levels, weren't checked against measurements, and one dopant in a cell can't be a mixture of charge states. Mo on 6.25% of In₂O₃'s In sites has no free electrons here in HSE06, though measured Mo-doped films have 2 to 5×10²⁰ cm⁻³. In our tests on F in ZnO and Al in Si, a cutoff of 620 eV with finer grids moved the meta-GGAs' change of gap, Fermi level and mass by at most 1%. For Al in 54 atoms of Si, a finer k-mesh moved HSE06's by 3%, 1% and under 1%. The array's shape matters. For 147 dopants in two shapes of cell, scaled to one concentration, r²SCAN's change of gap differed by a median of 0.012 eV (28% of it), and for one in ten by over 0.04 eV, or more than its own size. ", "r²SCAN, a meta-GGA": {"k_mesh": "3×3×3, through Γ", "spin": "It was run without spin.", "outcome": "It gives no free carriers.", "undoped_gap_eV": 2.326, "conduction_edge": {"note": "It isn't well defined, since the dopant spreads its weight over levels that lie well apart.", "split_between": [{"shift_eV": -1.23, "weight_percent": 17}, {"shift_eV": 0.185, "weight_percent": 81}]}, "valence_edge": {"shift_eV": -0.041, "weight_kept_percent": 95, "on_the_dopant_percent": 0.1}, "gap_between_the_cell's_filled_and_empty_bands_at_the_k_points_run_eV": 1.209, "conduction_band_at_the_level_that_one_electron_for_each_dopant_would_reach": {"slope_over_the_undoped_band's": 0.91, "with_only_the_seven_nearest_put_down_to_the_array": 0.9, "with_the_array's_own_slowing": 0.86, "weight_kept_percent": 88, "on_the_dopant_percent": 0.5, "on_the_replaced_atom_when_undoped_percent": 0.9}, "impurity_bands_in_the_gap": [{"mean_eV": 1.3, "range_eV": [1.14, 1.34], "filled_percent": 100, "on_the_dopant_percent": 8, "on_its_neighbours_percent": 41, "can_hold_electrons": 2}], "energies_looked_at_eV": [-1.2, 6.1]}, "TASK, a meta-GGA made for band gaps": {"k_mesh": "3×3×3, through Γ", "spin": "It was run without spin.", "outcome": "It gives no free carriers.", "undoped_gap_eV": 2.982, "gap_change_eV": 0.194, "conduction_edge": {"shift_eV": 0.152, "weight_kept_percent": 86, "on_the_dopant_percent": 0.5, "split_between": [{"shift_eV": -1.701, "weight_percent": 12}, {"shift_eV": 0.152, "weight_percent": 86}]}, "valence_edge": {"shift_eV": -0.042, "weight_kept_percent": 95, "on_the_dopant_percent": 0.1}, "gap_between_the_cell's_filled_and_empty_bands_at_the_k_points_run_eV": 1.688, "conduction_band_at_the_level_that_one_electron_for_each_dopant_would_reach": {"slope_over_the_undoped_band's": 0.91, "with_only_the_seven_nearest_put_down_to_the_array": 0.9, "with_the_array's_own_slowing": 0.86, "weight_kept_percent": 89, "on_the_dopant_percent": 0.4, "on_the_replaced_atom_when_undoped_percent": 0.9}, "scattering_potential_for_electrons_eV_ang3": 180.0, "impurity_bands_in_the_gap": [{"mean_eV": 1.45, "range_eV": [1.32, 1.49], "filled_percent": 100, "on_the_dopant_percent": 8, "on_its_neighbours_percent": 43, "can_hold_electrons": 2}], "energies_looked_at_eV": [-1.2, 6.7], "notes": ["The cell's own gap is narrower than that between these edges, since other states lie between them."]}, "LAK, a meta-GGA made for gaps and bonding": {"k_mesh": "3×3×3, through Γ", "spin": "It was run without spin.", "outcome": "It gives no free carriers.", "undoped_gap_eV": 2.699, "gap_change_eV": 0.199, "conduction_edge": {"shift_eV": 0.161, "weight_kept_percent": 85, "on_the_dopant_percent": 0.6, "split_between": [{"shift_eV": -1.496, "weight_percent": 14}, {"shift_eV": 0.161, "weight_percent": 84}]}, "valence_edge": {"shift_eV": -0.038, "weight_kept_percent": 95, "on_the_dopant_percent": 0.1}, "gap_between_the_cell's_filled_and_empty_bands_at_the_k_points_run_eV": 1.483, "conduction_band_at_the_level_that_one_electron_for_each_dopant_would_reach": {"slope_over_the_undoped_band's": 0.91, "with_only_the_seven_nearest_put_down_to_the_array": 0.9, "with_the_array's_own_slowing": 0.86, "weight_kept_percent": 89, "on_the_dopant_percent": 0.5, "on_the_replaced_atom_when_undoped_percent": 0.9}, "scattering_potential_for_electrons_eV_ang3": 180.0, "impurity_bands_in_the_gap": [{"mean_eV": 1.38, "range_eV": [1.24, 1.42], "filled_percent": 100, "on_the_dopant_percent": 8, "on_its_neighbours_percent": 42, "can_hold_electrons": 2}], "energies_looked_at_eV": [-1.2, 6.4], "notes": ["The cell's own gap is narrower than that between these edges, since other states lie between them."]}, "no_result": {"HSE06": "It wasn't run in this cell."}, "agreement": "The methods agree on the number of free carriers. At the undoped lattice the gap widens in TASK and LAK."}, "run_times": ["PBEsol relaxation of a doped cell in VASP, 12 runs (32 to 72 atoms): 203 to 770 s each on 8 vCPUs (AMD EPYC, Intel Xeon).", "r²SCAN relaxation of a doped cell in VASP, 14 runs (32 to 144 atoms): 857 to 11,285 s each on 32 vCPUs (AMD EPYC, Intel Xeon).", "r²SCAN relaxation of a doped cell in VASP, 5 runs (32 atoms): 642 to 2,804 s each on 16 vCPUs (AMD EPYC, Intel Xeon).", "r²SCAN bands of the doped cell in VASP (144 atoms): 2,974 s on 32 vCPUs (AMD EPYC).", "r²SCAN bands of the undoped cell in VASP (144 atoms): 2,691 s on 32 vCPUs (AMD EPYC).", "TASK bands of the doped cell in VASP (144 atoms): 6,311 s on 32 vCPUs (AMD EPYC).", "TASK bands of the undoped cell in VASP (144 atoms): 1,520 s on 32 vCPUs (AMD EPYC).", "LAK bands of the doped cell in VASP (144 atoms): 2,570 s on 32 vCPUs (Intel Xeon).", "LAK bands of the undoped cell in VASP (144 atoms): 2,446 s on 32 vCPUs (AMD EPYC).", "r²SCAN stress of the doped cell in VASP (144 atoms): 4,982 s on 32 vCPUs (AMD EPYC).", "r²SCAN stress of the undoped cell in VASP (144 atoms): 1,853 s on 32 vCPUs (AMD EPYC)."]}